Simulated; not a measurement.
{"property": "hyperfine couplings of a paramagnetic defect, as ESR and ENDOR would see them", "host": "wurtzite ZnO", "formula": "ZnO", "defect": "Ag on a site of Zn next to an interstitial H", "symbol": "Ag_Zn–H_i", "charge": 1, "spin_S": "1/2", "method": "Every coupling is calculated by DFT, and not measured, in the plane-wave PAW program VASP 6.6.1 (a patched build), with the tensors as in Szász, Hornos, Marsman and Gali (Phys. Rev. B 88, 075202). Each is under its method's name: the screened hybrid HSE06; DD-PBE0, an unscreened hybrid with a share of 1/ε∞ = 0.229 of exact exchange (with ε∞ from r²SCAN in our DFT code); the meta-GGA r²SCAN; or the GGA PBEsol. With less exact exchange a trapped carrier tends to spread further. The cell has 140 sites, on r²SCAN's lattice from our DFT code, with the Γ point alone, a cutoff of 400 eV and the PAW files Ag_sv_GW, H, O and Zn_GW. The starting structure and the spin came from an earlier search over sites, shapes and spins, in r²SCAN and HSE06 in our DFT code. HSE06 relaxed it at that spin, aiming at forces under 0.05 eV/Å. Each method was then made self-consistent at that one structure and spin, from HSE06's orbitals. To show the one k-point's error, which is probably smaller in the hybrids, PBEsol was also run on a 2×2×2 Monkhorst–Pack mesh. The contact term includes VASP's perturbative term for the core's polarisation at Ag and O, which VASP finds with a GGA's potential in every method. It leaves out the frozen core's polarisation at Zn. The calculation is scalar-relativistic, with no spin–orbit coupling, and so has no g shift and no orbital term. It has no vibrations either. Nuclear spins, moments and abundances are from EasySpin's table, after Stone (IAEA INDC(NDS)-0658 and 0650). For Zn the quadrupole moment is from Stone's later table (INDC(NDS)-0833).", "lab_check": "For transition-metal guests' own nuclei, the method missed its check against 28 measured couplings: HSE06's median error in a coupling's size was 39%, with 8 within 30%. DD-PBE0's was 39%, r²SCAN's 51% and PBEsol's 48%. Even the 16 d³ and d⁵ ions of V to Fe, which have little orbital moment, were all too small in size in HSE06, by 30 to 57%. The 5 d⁷ and d⁸ ions of Co, Ni and Cu, whose orbital term is left out, were all too large, by 15 to 216%. For nuclei other than transition-metal guests' own, the method passed its check against 73 measured couplings of 45 centres: HSE06's median error in a coupling's size was 7%, with 65 within 30%. DD-PBE0's was 7%, r²SCAN's 10% and PBEsol's 19%. HSE06's median error in 16 measured quadrupole couplings' sizes was 8%, and 58 of 71 centres had the point group of their source's model. Signs weren't checked, and many of the measured values were read from abstracts or from others' tables. Another 8 measured centres have no finished calculation.", "known_error": "In tests in HSE06 on a few centres, the largest coupling of the atom with the most spin changed by up to 7% in a cell twice as large (5 centres, in SiC, AlN, Si₃N₄ and HfO₂), by up to 3% with a higher cutoff and finer grids (9 centres), and by under 1% when relaxed further (10). In the first two of those tests, weaker couplings changed by up to 11% and 6%. All of those were at the Γ point. For five more centres in smaller cells of InGaZnO₄, In₂O₃ and ZnO, three of them at a mean-value point, the higher cutoff and finer grids changed none by over 4%. In narrower gaps the spin reaches further, and the errors are larger: for Se⁺ in Si, in PBEsol, 512 sites on a mesh changed the nearest Si's coupling by about 20%, and a weaker one by over a factor of two. Each PAW file was tested on a few small radicals or free ions, against all-electron X2C in PySCF in the same functional, with the coupling's operator by our own code. Each isotope below has VASP's error in a for the worst test with s-like spin, and for the worst with pure p or d spin, whose a comes from polarisation alone, where there was such a test. Those errors are percentages of the all-electron HSE06 value, and a positive one lies on the side away from zero. With p or d spin, much of r²SCAN's and PBEsol's difference from HSE06 in a is this error in the core's treatment, so b and the atoms' spins compare the functionals more fairly. The field gradients weren't tested in that way. Quadrupole couplings of B, Zn, Ga, Ge and In may be somewhat off. Searching 61 defects again, with three times the random moves, found a lower state at 7 of their 183 stable charges (4%).", "definitions": "Couplings are for H = S·A·I, with the state's whole spin S, and include the sign of the isotope's magnetic moment. The isotropic part a is the contact term. The axial part b is half of the dipolar principal value of largest size, so an axial tensor has a + 2b along its axis and a − b across it. At g = 2, 28.0 MHz splits a line by 1 mT. Vzz is the electric field gradient's principal value of largest size, and η is |Vxx − Vyy|/|Vzz|. In the methods other than HSE06, b and Vzz are from the principal values whose axes lie nearest to HSE06's. An atom's spin is the net spin, in electrons, of all the space that is nearer to it than to any other atom, so a vacancy's is shared among its neighbours. The parts by angular momentum are those within its PAW sphere, which misses much of a diffuse orbital and can take in some of a neighbour's. Places are in Å from the defect's middle. They and the axes are in the Cartesian frame of the primitive cell below. A small v is a vacancy.", "notes": ["In PBEsol the largest coupling of the atom with the most spin differs between the one k-point and the mesh by 33% of the larger, so the other methods' values may be rough too.", "Spin lies in the d shell of Ag. Except in high-spin d⁵ and octahedral d³, the missing orbital term can change its couplings by up to a factor of three, or even their sign."], "structure_in_HSE06": {"in_words": "One H lies between the sites, with 1 O at 0.97 Å. One Ag lies 0.77 Å from a 4-fold site of Zn, with 3 O at 2.02 to 2.17 Å and 1 H at 2.05 Å. Those two atoms are 2.05 Å apart.", "atoms_as_element_x_y_z_spin": ["H 0.00 -1.02 -0.03 -0.01", "Ag 0.00 1.02 0.03 0.39", "O 0.00 -1.87 -0.50 0.00", "O 1.93 1.33 -0.48 0.15", "O -1.93 1.33 -0.49 0.15", "O 0.00 0.30 2.07 0.24", "Zn 1.75 -2.66 0.19 0.00", "Zn -1.75 -2.66 0.19 0.00", "Zn 0.00 -1.61 -2.54 0.00"]}, "spin_on_all_atoms_by_element": {"HSE06": {"Ag": 0.39, "H": -0.01, "O": 0.6, "Zn": 0.02}, "DD-PBE0": {"Ag": 0.39, "H": -0.01, "O": 0.6, "Zn": 0.02}, "r²SCAN": {"Ag": 0.33, "H": -0.01, "O": 0.62, "Zn": 0.06}, "PBEsol": {"Ag": 0.28, "H": 0.0, "O": 0.62, "Zn": 0.1}, "PBEsol on the mesh": {"Ag": 0.31, "H": 0.0, "O": 0.62, "Zn": 0.08}}, "isotopes": {"¹⁰⁷Ag": {"I": "1/2", "γ/2π_MHz/T": -1.731, "natural_abundance_percent": 51.839, "tests_on_radicals": {"with pure d spin": {"all_electron_a_in_HSE06_MHz": 108, "VASP's_error_percent": {"HSE06": 2}}, "with s-like spin": {"all_electron_a_in_HSE06_MHz": -1759, "VASP's_error_percent": {"HSE06": 1, "r²SCAN": 1, "PBEsol": 0}}, "VASP's_error_in_b_in_HSE06_percent": 1}}, "¹H": {"I": "1/2", "γ/2π_MHz/T": 42.577, "natural_abundance_percent": 99.9885, "tests_on_radicals": {"with s-like spin": {"all_electron_a_in_HSE06_MHz": 1440, "VASP's_error_percent": {"HSE06": 0, "r²SCAN": 1, "PBEsol": 0}}}}, "¹⁷O": {"I": "5/2", "γ/2π_MHz/T": -5.774, "Q_barn": -0.0256, "natural_abundance_percent": 0.038, "tests_on_radicals": {"with s-like spin": {"all_electron_a_in_HSE06_MHz": -275, "VASP's_error_percent": {"HSE06": 3, "r²SCAN": 15, "PBEsol": 6}}, "with pure p spin": {"all_electron_a_in_HSE06_MHz": -58.8, "VASP's_error_percent": {"HSE06": 5, "r²SCAN": 69, "PBEsol": 19}}, "VASP's_error_in_b_in_HSE06_percent": 2}}, "⁶⁷Zn": {"I": "5/2", "γ/2π_MHz/T": 2.669, "Q_barn": 0.122, "natural_abundance_percent": 4.1, "tests_on_radicals": {"with s-like spin": {"all_electron_a_in_HSE06_MHz": 577, "VASP's_error_percent": {"HSE06": -2, "r²SCAN": -1, "PBEsol": 0}}, "VASP's_error_in_b_in_HSE06_percent": 3}}}, "about_the_shells": "No symmetry was imposed on the runs. The approximate point group has those of the crystal's operations that keep the nearby atoms within 0.07 Å (0.2 Å in a flexible network, if its bonds match), and the main spins and their couplings within 15%, in HSE06 or on a mesh if one was run. Spins and tensors are averaged over it, since the supercell and its k-point often have less symmetry than the defect. Where they split like nuclei by more than that, the group found is too low. A shell is the nuclei of one element that lie about as far from the defect's middle and whose principal values match within about 5% of the largest, by symmetry or by chance. Its values are their mean, and its place, neighbours and axis are those of one of them. Only the defect's own atoms, those with the most spin and the most strongly coupled are given, and none that lies nearly as close to the defect's image in the next cell. The values are for one frozen structure, whose spin can be gathered on fewer atoms than ESR finds. A real centre that hops or tunnels between like distortions shows their average, and one on another of the host's sites may differ.", "approximate_point_group": "Cs", "shells": [{"nucleus": "¹⁰⁷Ag", "count": 1, "role": "the defect's own and the one with the most spin in HSE06", "place_Å": "0.00 1.02 0.03", "neighbours": "3 O at 2.02 to 2.17 Å and 1 H at 2.05 Å", "spin_on_each_atom": {"HSE06": 0.393, "DD-PBE0": 0.39, "r²SCAN": 0.328, "PBEsol": 0.283, "PBEsol on the mesh": 0.306}, "spin_in_its_sphere_in_HSE06": {"s": 0.003, "p": 0.003, "d": 0.365}, "isotropic_a_MHz": {"HSE06": 14.3, "DD-PBE0": 9.61, "PBEsol": -52.3, "PBEsol on the mesh": -49.8}, "core's_part_of_a_in_HSE06_MHz": 14.3, "axial_b_MHz": {"HSE06": 25.4, "DD-PBE0": 25.1, "r²SCAN": 20.4, "PBEsol": 17.8, "PBEsol on the mesh": 19.3}, "principal_values_in_HSE06_MHz": [65.1, -21.7, -0.46], "axis_of_b_in_HSE06": "0.00 0.94 0.34"}, {"nucleus": "¹H", "count": 1, "role": "the defect's own", "place_Å": "0.00 -1.02 -0.03", "from_the_nearest_atom_with_the_most_spin_Å": 2.05, "neighbours": "1 O at 0.97 Å and 1 Ag at 2.05 Å", "spin_on_each_atom": {"HSE06": -0.009, "DD-PBE0": -0.009, "r²SCAN": -0.006, "PBEsol": -0.003, "PBEsol on the mesh": -0.003}, "spin_in_its_sphere_in_HSE06": {"p": -0.001}, "isotropic_a_MHz": {"HSE06": 1.05, "DD-PBE0": 0.96, "r²SCAN": 0.41, "PBEsol": -0.06, "PBEsol on the mesh": 0.02}, "axial_b_MHz": {"HSE06": 2.75, "DD-PBE0": 2.75, "r²SCAN": 2.37, "PBEsol": 2.3, "PBEsol on the mesh": 2.5}, "principal_values_in_HSE06_MHz": [6.55, -2.64, -0.75], "axis_of_b_in_HSE06": "0.00 1.00 0.04"}, {"nucleus": "¹⁷O", "count": 1, "place_Å": "0.00 0.30 2.07", "from_the_nearest_atom_with_the_most_spin_Å": 2.17, "neighbours": "3 Zn at 2.01 Å and 1 Ag at 2.17 Å", "spin_on_each_atom": {"HSE06": 0.239, "DD-PBE0": 0.237, "r²SCAN": 0.214, "PBEsol": 0.186, "PBEsol on the mesh": 0.195}, "spin_in_its_sphere_in_HSE06": {"s": 0.008, "p": 0.21}, "isotropic_a_MHz": {"HSE06": -55.7, "DD-PBE0": -54.1, "r²SCAN": -59.0, "PBEsol": -38.1, "PBEsol on the mesh": -35.8}, "core's_part_of_a_in_HSE06_MHz": 34.2, "axial_b_MHz": {"HSE06": -39.5, "DD-PBE0": -39.3, "r²SCAN": -35.0, "PBEsol": -29.2, "PBEsol on the mesh": -30.7}, "principal_values_in_HSE06_MHz": [-135, -16.3, -16.1], "axis_of_b_in_HSE06": "0.00 -0.25 0.97", "quadrupole_coupling_eQVzz/h_MHz": {"HSE06": -4.77, "DD-PBE0": -4.72, "r²SCAN": -4.0, "PBEsol": -3.54, "PBEsol on the mesh": -3.61}, "η_in_HSE06": 0.01}, {"nucleus": "¹⁷O", "count": 2, "place_Å": "-1.93 1.33 -0.49", "from_the_nearest_atom_with_the_most_spin_Å": 2.02, "neighbours": "3 Zn at 1.94 to 2.01 Å and 1 Ag at 2.02 Å", "spin_on_each_atom": {"HSE06": 0.146, "DD-PBE0": 0.146, "r²SCAN": 0.138, "PBEsol": 0.12, "PBEsol on the mesh": 0.127}, "spin_in_its_sphere_in_HSE06": {"s": 0.003, "p": 0.126}, "isotropic_a_MHz": {"HSE06": -18.0, "DD-PBE0": -17.0, "r²SCAN": -21.7, "PBEsol": -7.27, "PBEsol on the mesh": -8.63}, "core's_part_of_a_in_HSE06_MHz": 21.0, "axial_b_MHz": {"HSE06": -24.7, "DD-PBE0": -24.5, "r²SCAN": -22.8, "PBEsol": -19.1, "PBEsol on the mesh": -20.1}, "principal_values_in_HSE06_MHz": [-67.4, 6.92, 6.39], "axis_of_b_in_HSE06": "0.60 -0.38 0.70", "quadrupole_coupling_eQVzz/h_MHz": {"HSE06": -2.69, "DD-PBE0": -2.67, "r²SCAN": -2.38, "PBEsol": -2.13, "PBEsol on the mesh": -2.21}, "η_in_HSE06": 0.39}, {"nucleus": "¹⁷O", "count": 1, "place_Å": "0.00 0.30 -2.98", "from_the_nearest_atom_with_the_most_spin_Å": 3.09, "neighbours": "4 Zn at 1.96 to 2.04 Å", "spin_on_each_atom": {"HSE06": 0.013, "DD-PBE0": 0.013, "r²SCAN": 0.014, "PBEsol": 0.015, "PBEsol on the mesh": 0.015}, "spin_in_its_sphere_in_HSE06": {"s": 0.001, "p": 0.01}, "isotropic_a_MHz": {"HSE06": -8.62, "DD-PBE0": -8.76, "r²SCAN": -10.8, "PBEsol": -12.7, "PBEsol on the mesh": -8.68}, "core's_part_of_a_in_HSE06_MHz": 1.56, "axial_b_MHz": {"HSE06": -2.18, "DD-PBE0": -2.19, "r²SCAN": -2.16, "PBEsol": -2.02, "PBEsol on the mesh": -2.25}, "principal_values_in_HSE06_MHz": [-13.0, -6.47, -6.4], "axis_of_b_in_HSE06": "0.00 0.55 0.84", "quadrupole_coupling_eQVzz/h_MHz": {"HSE06": 0.39, "DD-PBE0": 0.39, "r²SCAN": 0.47, "PBEsol": 0.55, "PBEsol on the mesh": 0.54}, "η_in_HSE06": 0.75}, {"nucleus": "⁶⁷Zn", "count": 2, "place_Å": "-1.69 1.23 -2.48", "from_the_nearest_atom_with_the_most_spin_Å": 3.03, "neighbours": "4 O at 1.94 to 2.01 Å", "spin_on_each_atom": {"HSE06": 0.006, "DD-PBE0": 0.006, "r²SCAN": 0.009, "PBEsol": 0.012, "PBEsol on the mesh": 0.012}, "spin_in_its_sphere_in_HSE06": {"s": -0.002, "p": -0.001, "d": 0.007}, "isotropic_a_MHz": {"HSE06": -6.94, "DD-PBE0": -6.82, "r²SCAN": -7.83, "PBEsol": -5.23, "PBEsol on the mesh": -4.64}, "axial_b_MHz": {"HSE06": 0.87, "DD-PBE0": 0.91, "r²SCAN": 1.27, "PBEsol": 1.34, "PBEsol on the mesh": 1.34}, "principal_values_in_HSE06_MHz": [-8.42, -7.19, -5.2], "axis_of_b_in_HSE06": "-0.51 0.26 0.82", "quadrupole_coupling_eQVzz/h_MHz": {"HSE06": 7.9, "DD-PBE0": 7.92, "r²SCAN": 7.8, "PBEsol": 7.64, "PBEsol on the mesh": 7.63}, "η_in_HSE06": 0.98}, {"nucleus": "¹⁷O", "count": 1, "place_Å": "0.00 3.97 -0.46", "from_the_nearest_atom_with_the_most_spin_Å": 2.99, "neighbours": "4 Zn at 1.99 to 2.00 Å", "spin_on_each_atom": {"HSE06": 0.009, "DD-PBE0": 0.01, "r²SCAN": 0.009, "PBEsol": 0.009, "PBEsol on the mesh": 0.011}, "spin_in_its_sphere_in_HSE06": {"s": 0.001, "p": 0.008}, "isotropic_a_MHz": {"HSE06": -3.75, "DD-PBE0": -3.76, "r²SCAN": -4.34, "PBEsol": -5.01, "PBEsol on the mesh": -2.97}, "core's_part_of_a_in_HSE06_MHz": 1.23, "axial_b_MHz": {"HSE06": -1.72, "DD-PBE0": -1.74, "r²SCAN": -1.6, "PBEsol": -1.35, "PBEsol on the mesh": -1.83}, "principal_values_in_HSE06_MHz": [-7.19, -2.07, -1.98], "axis_of_b_in_HSE06": "0.00 1.00 0.01", "quadrupole_coupling_eQVzz/h_MHz": {"HSE06": -0.64, "DD-PBE0": -0.64, "r²SCAN": -0.68, "PBEsol": -0.68, "PBEsol on the mesh": -0.69}, "η_in_HSE06": 0.88}, {"nucleus": "⁶⁷Zn", "count": 1, "place_Å": "0.00 -1.60 2.72", "from_the_nearest_atom_with_the_most_spin_Å": 3.76, "neighbours": "4 O at 1.96 to 2.01 Å", "spin_on_each_atom": {"HSE06": 0.007, "DD-PBE0": 0.007, "r²SCAN": 0.011, "PBEsol": 0.013, "PBEsol on the mesh": 0.012}, "spin_in_its_sphere_in_HSE06": {"s": -0.001, "p": 0.002, "d": 0.006}, "isotropic_a_MHz": {"HSE06": -4.67, "DD-PBE0": -4.54, "r²SCAN": -5.79, "PBEsol": -2.23, "PBEsol on the mesh": -3.74}, "axial_b_MHz": {"HSE06": 1.24, "DD-PBE0": 1.26, "r²SCAN": 1.51, "PBEsol": 1.5, "PBEsol on the mesh": 1.59}, "principal_values_in_HSE06_MHz": [-6.57, -5.24, -2.19], "axis_of_b_in_HSE06": "0.00 0.99 -0.13", "quadrupole_coupling_eQVzz/h_MHz": {"HSE06": 5.6, "DD-PBE0": 5.62, "r²SCAN": 5.37, "PBEsol": 5.03, "PBEsol on the mesh": 5.18}, "η_in_HSE06": 0.63}], "agreement_between_methods": {"about": "Each is against HSE06. The overlap is 1 − Σ|s − s′|/Σ(|s| + |s′|) over all atoms, and is 1 where their spins are the same. The counts and the mean are over the shells above that have a principal value of 5 MHz or more in HSE06, and the mean is of the changes' sizes, in the principal value whose axis lies nearest to that of HSE06's largest. DD-PBE0 has nearly HSE06's share of exact exchange in this host, so their agreement is little test.", "DD-PBE0": {"overlap_of_the_atoms'_spins": 0.99, "shells_with_the_same_sign_of_a": "8 of 8", "same_strongest_shell": true, "mean_change_in_the_largest_principal_value_percent": 2}, "r²SCAN": {"overlap_of_the_atoms'_spins": 0.89, "shells_with_the_same_sign_of_a": "7 of 8", "same_strongest_shell": true, "mean_change_in_the_largest_principal_value_percent": 20}, "PBEsol": {"overlap_of_the_atoms'_spins": 0.79, "shells_with_the_same_sign_of_a": "6 of 8", "same_strongest_shell": true, "mean_change_in_the_largest_principal_value_percent": 36}}, "host_crystal": {"space_group": "P6_3mc", "primitive_cell_Å": ["3.2354 0.0000 0.0000", "-1.6177 2.8020 0.0000", "0.0000 0.0000 5.2115"], "supercell_matrix": [[2, 4, -1], [1, -3, -1], [-4, -3, -1]], "nearest_image_Å": 12.4}, "run_times": ["a rough start in PBEsol or PBEsol+U, an HSE06 relaxation, and the couplings in HSE06 and then in the three other methods, and in PBEsol on a mesh, in VASP (141 atoms): 7,831 s on 32 vCPUs (AMD EPYC)."]}